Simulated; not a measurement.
{"material": "amorphous SiO₂/largely crystalline HfO₂ with an oxide layer of 50% Gd and 50% Ge", "family": "dipole layers between amorphous silica and largely crystalline hafnia", "design": {"dopant": "Ge", "codopant": "Gd", "share": 50}, "added_cations_1e14_per_cm2": {"Gd": 3.63, "Ge": 3.63}, "method": "Learned potentials made this structure. NEP89 quenched the two films, and PET-MAD relaxed them, and then, with every mass set to 25 u, melted the middle of the stack at 5000 K, held it at 3200 K for 4.5 ps, cooled it to 1400 K in 9 ps and then to 100 K, and relaxed it. r²SCAN in VASP at 420 eV (PAW, Γ point, dipole correction) then relaxed it for up to 12 steps, towards 0.12 eV/Å. Atoms tagged 0 stayed where the potentials put them, and those tagged 2 moved as one body. A threshold shift is the vacuum step of a blank, which is the same stack with a layer of HfO₂, less this stack's. The learned potential is poor for open 4f shells, so it melted Y in place of Gd, and only the DFT relaxation tells the two apart. There Gd is trivalent, with its 4f electrons held in the core, so their levels are left out of the gap. Our DFT code has no PAW file of Eu, Gd or Yb with 4f in the core, so VASP calculated these cells. The undoped ones are our DFT code's.", "check_against_measurements": "This method missed its check: for six elements, differences between mean shifts were 0.32 V off, where 0.25 was allowed and predicting no change gives 0.44. That supports a large change's direction, and not its size. The other quantities are unchecked. Measured with Gd alone, in other stacks: about −0.35 V from a cap of unknown dose, though +0.11 V without the gate's silicon overlayer (Caraveo-Frescas et al., Applied Physics Letters, 2012). No measured shift was compared for Ge.", "limits": "There is no silicon channel, gate metal or fixed charge, and the layer was put at the interface by hand. The potentials have no explicit long-range electrostatics. PET-MAD's energies favour large dipoles more than r²SCAN's do, so it probably exaggerates differences between layers. The slab's free faces can set its gap. The melt's height is fixed by an assumed volume for each oxide, which the added thickness mostly repeats.", "note": "This is one small glass. Its step scatters from glass to glass by 0.6 to 1.2 V, depending on the layer, so only the mean of many is a prediction. A state's shares are of its weight inside VASP's PAW spheres, and another division would give other shares.", "zero_of_the_shifts": "The blank only adds HfO₂ to HfO₂, which should shift nothing, yet its vacuum step lies 0.26 ± 0.05 V from that of the stack with no layer, for an unknown cause. So the zero of these shifts is unsure by about that much, and those from the blank were mostly more negative than the measured ones.", "threshold_shift_of_all_cells_V": {"mean": -0.28, "standard_error": 0.069, "cells": 125, "mean_from_the_stack_with_no_layer": -0.024}, "r2SCAN": {"vacuum_step_hafnia_less_silica_eV": -0.67, "slab_gap_eV": 3.79, "highest_filled_state_shares": {"O": 0.94, "Si": 0.0, "Hf": 0.06, "Gd": 0.0, "Ge": 0.0}, "lowest_empty_state_shares": {"O": 0.43, "Si": 0.08, "Hf": 0.24, "Gd": 0.08, "Ge": 0.17}, "threshold_shift_V": -1.01, "largest_force_left_eV_per_angstrom": 0.111, "dopants": {"Gd": {"effective_coordination_number": 5.26, "oxygen_bond_angstrom": 2.281, "share_of_its_oxygens_on_Si": 0.19, "share_of_its_oxygens_on_Hf": 0.76}, "Ge": {"effective_coordination_number": 3.93, "oxygen_bond_angstrom": 1.757, "share_of_its_oxygens_on_Si": 0.4, "share_of_its_oxygens_on_Hf": 0.53}}, "Si_O_Si_bridges": 42, "oxygens_on_one_Si": 12, "O_O_bonds": 0}, "structure_from_the_learned_potentials": {"cell_angstrom": [10.5, 10.5, 29.0], "elements": "O O Si O O Si O Si Si O O O Si O O O O O O O O O O Si O O O O O Si Si O Si Si O O O O Si O O O O Si Si O Si Si Si O O Si Si O Si O O O Si O O O Si O Si O O Si O O O Si O O Hf O O O Hf O Hf O O O O O O Hf O O Hf O O O O O Hf O Hf O Hf O Hf O Hf Hf O Hf Hf Hf O Hf O O Hf O O Hf O Hf O Hf O O O O O O O O Hf Hf O Hf O O O O Hf O Hf O O O O Gd O O O O O O O Gd Ge Ge O Gd Ge O Ge Gd O O O O", "tags": "1011100100000111101111000110011001011110001000101000001011010010000110101212212112111221121111211222112222122221212121221122122111121112222112121111111111111111111111", "positions_angstrom": [[8.506, 5.66, 12.909], [4.267, 9.809, 8.645], [1.051, 0.617, 11.739], [7.18, 10.404, 13.051], [2.68, 5.844, 15.282], [1.011, 0.326, 6.597], [6.202, 9.382, 6.724], [8.23, 0.216, 11.802], [4.406, 6.244, 7.066], [1.91, 1.123, 5.496], [3.037, 5.492, 7.457], [6.726, 3.792, 5.036], [10.164, 8.204, 6.485], [1.209, 6.428, 9.778], [6.406, 3.508, 9.628], [1.927, 9.961, 12.623], [0.612, 4.528, 11.423], [7.624, 4.59, 7.455], [2.892, 8.814, 10.479], [4.785, 0.828, 13.812], [1.423, 1.893, 12.595], [1.754, 0.522, 10.229], [8.337, 10.475, 7.715], [10.288, 6.881, 9.026], [7.386, 8.302, 8.763], [1.974, 3.994, 9.231], [7.924, 9.395, 10.931], [5.408, 3.419, 7.318], [9.9, 5.67, 8.02], [2.983, 8.796, 12.126], [7.408, 5.383, 11.709], [10.489, 1.35, 7.303], [3.357, 1.663, 6.023], [1.809, 5.043, 10.463], [8.288, 2.269, 6.383], [4.538, 9.111, 12.657], [3.249, 5.058, 11.33], [6.012, 9.162, 14.958], [7.87, 7.959, 10.248], [9.252, 4.658, 5.533], [2.946, 2.609, 7.304], [0.332, 9.541, 5.872], [7.391, 5.377, 18.027], [2.288, 4.052, 7.632], [7.985, 3.82, 6.064], [8.599, 2.178, 9.019], [7.774, 2.847, 10.224], [4.647, 9.438, 7.104], [2.689, 9.994, 9.284], [0.233, 6.815, 5.85], [1.908, 10.267, 7.822], [6.268, 4.406, 8.308], [8.918, 1.454, 7.621], [4.84, 5.424, 5.7], [3.001, 8.792, 16.964], [10.433, 8.205, 8.099], [2.366, 7.423, 12.787], [7.006, 6.791, 10.983], [7.622, 9.087, 7.378], [9.316, 7.234, 10.239], [4.16, 0.255, 6.25], [5.475, 5.844, 8.275], [4.444, 4.86, 12.468], [4.175, 7.852, 6.856], [10.364, 5.351, 6.488], [8.543, 8.26, 6.325], [1.026, 4.237, 6.631], [5.666, 9.949, 13.579], [5.992, 4.66, 11.954], [4.233, 2.712, 5.106], [8.36, 4.228, 10.927], [5.255, 3.833, 5.722], [8.522, 0.461, 16.725], [6.63, 0.859, 23.903], [6.747, 2.755, 19.855], [6.634, 4.358, 23.913], [1.379, 0.857, 23.904], [5.493, 7.985, 20.296], [2.675, 9.599, 23.535], [0.188, 0.903, 20.245], [0.13, 9.314, 16.125], [9.401, 2.606, 22.144], [8.071, 4.291, 20.203], [2.113, 5.297, 18.12], [10.496, 2.601, 18.237], [9.072, 7.858, 23.956], [6.679, 6.105, 21.952], [6.705, 4.005, 16.763], [5.55, 2.711, 18.128], [6.675, 9.608, 21.946], [2.694, 4.0, 16.614], [0.233, 10.042, 18.104], [9.384, 3.048, 13.389], [6.769, 5.906, 15.487], [6.68, 2.615, 21.95], [2.775, 2.734, 18.24], [9.283, 4.375, 18.625], [1.427, 6.103, 21.952], [2.677, 2.602, 23.537], [6.631, 7.86, 23.905], [7.176, 9.478, 16.662], [0.326, 5.394, 13.989], [7.927, 9.605, 23.53], [4.147, 9.601, 22.144], [0.013, 0.856, 22.43], [7.928, 2.604, 23.534], [6.619, 2.773, 15.087], [7.928, 6.105, 23.537], [2.676, 6.1, 23.539], [0.012, 7.855, 22.431], [3.821, 7.852, 23.962], [4.211, 1.217, 18.536], [3.825, 4.351, 23.964], [0.169, 0.423, 15.046], [5.262, 7.853, 22.434], [1.283, 3.012, 15.607], [4.15, 6.103, 22.151], [1.534, 9.83, 19.72], [1.379, 7.852, 23.907], [0.016, 4.356, 22.434], [2.715, 0.977, 19.996], [6.446, 9.678, 19.757], [9.072, 0.853, 23.955], [9.399, 9.607, 22.138], [4.59, 6.128, 13.449], [3.82, 0.847, 23.957], [1.43, 2.612, 21.95], [7.861, 0.765, 19.904], [0.248, 4.252, 20.196], [5.33, 0.979, 20.235], [9.268, 1.003, 18.556], [5.266, 4.355, 22.438], [8.013, 2.725, 18.15], [1.396, 2.638, 19.771], [5.686, 10.358, 17.886], [4.152, 2.605, 22.15], [1.426, 9.604, 21.948], [9.075, 4.354, 23.957], [5.261, 0.853, 22.432], [0.414, 7.73, 14.862], [4.85, 6.406, 15.382], [1.383, 4.355, 23.912], [1.081, 7.805, 19.845], [9.4, 6.106, 22.148], [8.852, 4.231, 16.284], [2.197, 1.156, 14.499], [10.02, 6.193, 17.936], [9.888, 0.309, 11.813], [4.27, 7.862, 16.669], [5.41, 4.27, 20.33], [4.701, 4.708, 16.445], [3.127, 9.728, 18.316], [8.779, 8.385, 16.028], [8.966, 6.252, 15.409], [1.115, 6.679, 18.466], [5.031, 2.445, 14.51], [3.804, 2.261, 15.775], [6.482, 6.063, 19.804], [1.586, 6.646, 14.172], [7.603, 1.628, 11.26], [9.961, 4.489, 12.707], [9.649, 2.394, 15.369], [2.405, 9.723, 15.778], [4.182, 3.485, 13.344], [1.62, 7.91, 17.24], [7.554, 8.673, 18.474]]}, "structure_after_r2SCAN": {"cell_angstrom": [10.5, 10.5, 29.0], "elements": "O O Si O O Si O Si Si O O O Si O O O O O O O O O O Si O O O O O Si Si O Si Si O O O O Si O O O O Si Si O Si Si Si O O Si Si O Si O O O Si O O O Si O Si O O Si O O O Si O O Hf O O O Hf O Hf O O O O O O Hf O O Hf O O O O O Hf O Hf O Hf O Hf O Hf Hf O Hf Hf Hf O Hf O O Hf O O Hf O Hf O Hf O O O O O O O O Hf Hf O Hf O O O O Hf O Hf O O O O Gd O O O O O O O Gd Ge Ge O Gd Ge O Ge Gd O O O O", "tags": "1011100100000111101111000110011001011110001000101000001011010010000110101212212112111221121111211222112222122221212121221122122111121112222112121111111111111111111111", "positions_angstrom": [[8.351, 5.807, 12.829], [4.267, 9.809, 8.645], [0.992, 0.81, 11.593], [7.133, 10.482, 13.029], [2.519, 6.429, 15.155], [1.011, 0.326, 6.597], [6.202, 9.382, 6.724], [8.201, 0.244, 11.774], [4.406, 6.244, 7.066], [1.91, 1.123, 5.496], [3.037, 5.492, 7.457], [6.726, 3.792, 5.036], [10.164, 8.204, 6.485], [1.243, 6.5, 9.704], [6.36, 3.486, 9.612], [1.874, 10.228, 12.53], [0.481, 4.728, 11.342], [7.624, 4.59, 7.455], [2.827, 8.932, 10.431], [4.816, 1.096, 13.792], [1.34, 2.17, 12.309], [1.742, 0.651, 10.116], [8.337, 10.475, 7.715], [10.288, 6.881, 9.026], [7.386, 8.302, 8.763], [1.925, 4.011, 9.221], [7.933, 9.35, 10.995], [5.408, 3.419, 7.318], [9.9, 5.67, 8.02], [2.899, 9.042, 12.055], [7.266, 5.407, 11.669], [10.489, 1.35, 7.303], [3.357, 1.663, 6.023], [1.754, 5.101, 10.421], [8.288, 2.269, 6.383], [4.445, 9.372, 12.575], [3.156, 5.121, 11.293], [5.807, 9.279, 14.858], [7.845, 7.944, 10.247], [9.252, 4.658, 5.533], [2.946, 2.609, 7.304], [0.332, 9.541, 5.872], [7.167, 6.029, 17.706], [2.288, 4.052, 7.632], [7.985, 3.82, 6.064], [8.599, 2.178, 9.019], [7.742, 2.858, 10.207], [4.647, 9.438, 7.104], [2.687, 10.076, 9.251], [0.233, 6.815, 5.85], [1.908, 10.267, 7.822], [6.268, 4.406, 8.308], [8.918, 1.454, 7.621], [4.84, 5.424, 5.7], [2.832, 9.314, 16.772], [10.433, 8.205, 8.099], [2.25, 7.678, 12.641], [6.894, 6.793, 10.886], [7.622, 9.087, 7.378], [9.286, 7.198, 10.229], [4.16, 0.255, 6.25], [5.475, 5.844, 8.275], [4.309, 4.998, 12.459], [4.175, 7.852, 6.856], [10.364, 5.351, 6.488], [8.543, 8.26, 6.325], [1.026, 4.237, 6.631], [5.575, 10.163, 13.506], [5.852, 4.696, 11.964], [4.233, 2.712, 5.106], [8.248, 4.263, 10.913], [5.255, 3.833, 5.722], [8.25, 1.053, 16.544], [6.274, 1.568, 23.571], [6.446, 3.442, 19.574], [6.278, 5.067, 23.581], [1.023, 1.566, 23.572], [5.116, 8.716, 19.997], [2.319, 10.308, 23.202], [-0.106, 1.578, 19.959], [-0.01, 9.811, 15.923], [9.044, 3.316, 21.812], [7.751, 4.984, 19.903], [1.895, 5.93, 17.911], [10.259, 3.21, 17.928], [8.716, 8.568, 23.624], [6.322, 6.814, 21.619], [6.521, 4.598, 16.499], [5.337, 3.368, 17.846], [6.319, 10.318, 21.614], [2.557, 4.664, 16.442], [-0.02, 10.674, 17.846], [9.382, 3.283, 13.336], [6.585, 6.403, 15.19], [6.324, 3.324, 21.617], [2.59, 3.48, 18.06], [9.008, 5.024, 18.362], [1.071, 6.812, 21.619], [2.321, 3.312, 23.205], [6.275, 8.569, 23.572], [6.992, 10.011, 16.5], [0.161, 5.815, 13.872], [7.571, 10.314, 23.198], [3.791, 10.31, 21.812], [-0.343, 1.566, 22.098], [7.572, 3.314, 23.202], [6.52, 3.214, 14.96], [7.572, 6.815, 23.204], [2.32, 6.81, 23.207], [-0.344, 8.565, 22.098], [3.464, 8.562, 23.629], [3.947, 1.892, 18.128], [3.469, 5.06, 23.631], [0.057, 0.934, 14.888], [4.905, 8.562, 22.101], [1.261, 3.559, 15.418], [3.794, 6.812, 21.818], [1.271, 10.498, 19.441], [1.023, 8.562, 23.574], [-0.34, 5.065, 22.102], [2.403, 1.644, 19.607], [6.097, 10.376, 19.477], [8.716, 1.562, 23.623], [9.043, 10.316, 21.806], [4.451, 6.358, 13.292], [3.464, 1.557, 23.625], [1.074, 3.322, 21.618], [7.545, 1.406, 19.638], [-0.047, 4.93, 19.87], [5.003, 1.655, 19.896], [8.991, 1.627, 18.353], [4.91, 5.064, 22.106], [7.79, 3.355, 17.93], [1.128, 3.311, 19.472], [5.461, 11.0, 17.547], [3.796, 3.314, 21.818], [1.07, 10.313, 21.615], [8.719, 5.063, 23.625], [4.905, 1.562, 22.099], [0.201, 8.254, 14.59], [4.72, 7.002, 15.136], [1.027, 5.064, 23.58], [0.774, 8.476, 19.57], [9.044, 6.815, 21.815], [8.666, 4.807, 16.086], [2.066, 1.665, 14.316], [9.799, 6.797, 17.617], [9.849, 0.412, 11.717], [4.061, 8.301, 16.593], [5.092, 4.954, 20.003], [4.533, 5.267, 16.169], [2.899, 10.314, 18.078], [8.627, 8.991, 15.86], [8.777, 6.816, 15.225], [0.86, 7.288, 18.255], [4.939, 2.694, 14.564], [3.734, 2.507, 15.861], [6.119, 6.781, 19.437], [1.371, 7.098, 14.034], [7.536, 1.626, 11.212], [9.88, 4.751, 12.662], [9.552, 2.889, 15.407], [2.301, 10.182, 15.514], [3.968, 3.689, 13.426], [1.393, 8.489, 17.006], [7.244, 9.251, 18.285]]}, "run_times": ["melt and quench of 2 cells with the learned potential PET-MAD, 64 runs (166 atoms): 2,104 to 4,694 s each on 4 vCPUs (AMD EPYC, Intel Xeon).", "r²SCAN relaxation in VASP, 128 runs (166 atoms): 551 to 18,823 s each on 16 vCPUs (AMD EPYC, Intel Xeon).", "HSE06 single point in VASP, 4 runs (166 atoms): 1,430 to 2,333 s each on 16 vCPUs (AMD EPYC, Intel Xeon)."]}